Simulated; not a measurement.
{"formula": "BiBO3", "space_group": "P2_1/c", "property": "point defect", "of": {"defect": "Si on B's site"}, "method": {"name": "DD-RSH-CAM supercell at one k-point, with the atoms held where r²SCAN left them after a search in PBEsol, and corrected for its size", "program": "VASP 6.6.1, with our DFT code for the band gap and the permittivities, and pydefect 0.10.1 for the correction", "known_error": "Seventeen donors' levels were 0.19 eV from measured ones on average, but the six deeper than 0.1 eV were 0.4 off and the worst 1.7."}, "notes": ["Charges from +1 to −1 were calculated, in a supercell of 80 atoms whose images lie 10.1 Å apart. There, at one mean-value k-point, away from Γ, VASP relaxed eleven defect structures with PBEsol, and then, with r²SCAN, the best at each charge that the defect held. A relaxation stops, often at its first step in the second functional, once it is predicted to gain under 4 meV more in the first or 8 meV in the second, and that gain is counted. One that runs out of steps may have up to 50 meV left. The size correction (after Kumagai and Oba) uses a static permittivity of 12 to 24 by axis.", "Only the nearest neighbours are listed, so longer bonds may be left out.", "In our tests on nine oxides of Zn, Cd or main-group metals, DD-RSH-CAM's gap was always wider than the measured one, by 0.7 eV on average. So this gap may be too wide, and levels may lie nearer one edge or both than is given.", "The remaining notes are on the crystal's structure and ground state.", "With spin–orbit coupling a gap in r²SCAN is usually too narrow, so it needn't be nearer the real one than the gap without."], "caution": "Some of these results are doubtful; see the notes after them.", "structure": {"cell": {"a": 6.616, "b": 5.052, "c": 8.321, "beta": 109.25}, "sites": [["Bi", "4e", 0.2414, 0.2395, 0.1237], ["B", "4e", 0.2895, 0.7472, 0.8878], ["O", "4e", 0.1651, 0.6229, 0.4663], ["O", "4e", 0.2614, 0.0223, 0.363], ["O", "4e", 0.4296, 0.615, 0.3281]], "relaxed_in": "r²SCAN", "starting_structure": "a measured one from the Crystallography Open Database"}, "values": {"host_band_gap_eV": 5.38, "stable_charges": [1, 0, -1], "transition_levels": [{"charges": "+1/0", "above_valence_band_eV": 3.98, "below_conduction_band_eV": 1.4}, {"charges": "0/-1", "above_valence_band_eV": 4.7, "below_conduction_band_eV": 0.68}]}, "ground_state": {"method": "r²SCAN", "program": "our DFT code", "energy_above_hull_meV_per_atom": 0, "magnetic_order": "none"}, "notes_on_the_results": {"notes": ["VASP then ran DD-RSH-CAM on three of the defect's structures and on the perfect cell, with the atoms held. Those are the states that were stable in r²SCAN or might become so, and the hybrid hasn't tested any other charge. The valence-band top is the perfect cell's highest level, moved by r²SCAN's step from its k-point to the true top, and the gap of 5.4 eV is DD-RSH-CAM's by our DFT code. These values leave out spin–orbit coupling, which narrows the ground state's gap by 0.46 eV. DD-RSH-CAM's share of exact exchange falls from 100% at short range to 24% at long range, which is the inverse of the crystal's electronic permittivity, and is half way between at 0.4 Å.", "As the Fermi level rises through the gap, the defect's charge goes from +1 to 0, then −1. (+1/0) lies 3.98 eV above the valence-band top and 1.40 eV below the conduction-band bottom. (0/−1) lies 4.70 eV above the valence-band top and 0.68 eV below the conduction-band bottom.", "Counting from the valence-band top, the study from r²SCAN's energies, in HSE06's gap of 4.4 eV, has (+1/0) at 3.26 eV; (0/−1) at 3.49 eV. That puts (+1/0) 1.16 eV and (0/−1) 0.93 eV below HSE06's conduction-band bottom.", "At a charge of +1, it has 4 O at 1.62 to 1.71 Å, where B had 3 O at 1.38 Å, and lies 0.5 Å off the site, and one O atom has moved 1.0 Å towards the defect's site. At a charge of 0, with one unpaired electron and 76% of the atoms' spin on one Bi, it has 4 O at 1.62 to 1.68 Å, where B had 3 O at 1.38 Å, and lies 0.4 Å off the site, and one O atom has moved 1.3 Å towards the defect's site. At a charge of −1, it has 3 O at 1.65 Å, where B had 3 O at 1.38 Å, and lies 0.6 Å off the site.", "At a charge of −1, DD-RSH-CAM leaves a force of 0.8 eV/Å, net of any in the perfect cell, on an atom, so that state might gain up to some tenths of an eV by relaxing.", "The remaining notes are on the crystal's structure and ground state.", "Without spin–orbit coupling, a wide gap in r²SCAN of an oxide of Bi is typically within about 10% of the measured edge of absorption."]}, "run_times": {"this_property": ["Our DFT code, r²SCAN DFPT permittivity and Born charges with their ground state (20 atoms, 36 k-points, further k-points of its own for the field's response): 17 s on 16 vCPUs (AMD EPYC).", "Our DFT code, RPA@r²SCAN dielectric matrix at one q-point with its ground state (20 atoms, 2 k-points, 1,095 empty bands, 150 eV screening cutoff): 17 s on 16 vCPUs (AMD EPYC).", "Our DFT code, DD-RSH-CAM single point (20 atoms, 24 k-points): 59 s on 16 vCPUs (AMD EPYC).", "Our DFT code, DD-RSH-CAM's screened stand-in single point with band energies (20 atoms, 24 k-points, bands at 3 k-points): 43 s on 16 vCPUs (AMD EPYC).", "Our DFT code, r²SCAN single point, 2 runs (20 atoms): 7 s (36 k-points) and 19 s (150 k-points) on 4 vCPUs.", "Our DFT code, HSE06 single point with band energies (20 atoms, 24 k-points, bands at 3 k-points): 1.8 min on 16 vCPUs (Intel Xeon).", "Our DFT code, r²SCAN single point with band energies (20 atoms, 72 k-points, bands at 4 k-points): 21 s on 4 vCPUs (AMD EPYC).", "Our DFT code, r²SCAN DFPT Γ-point phonons, permittivity and Born charges with their ground state (20 atoms, 36 k-points, further k-points of its own for the field's response): 41 s on 16 vCPUs (AMD EPYC).", "pydefect, finite-size charge corrections, 12 runs: 2 s each on 4 vCPUs (AMD EPYC), summing to 24 s.", "Its runs, timed or not, include those on the perfect crystal, and the semilocal search for the defect's structures."]}}